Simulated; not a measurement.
{"formula": "SbF4", "space_group": "P2_1/c", "property": "refractive index and optical absorption", "method": {"name": "r²SCAN+rVV10 by independent particles, moved to HSE06's gap, without excitons, local fields, phonons or spin–orbit coupling", "program": "dft", "known_error": "In our tests on 54 crystals with direct gaps over 1.2 eV, it missed the refractive index measured below the gap by 3% on average, while Abbe numbers were about a quarter too high, and absorption near the edge was often only half the measured."}, "notes": ["Local fields would lower the index and the absorption most for light polarised perpendicular to its chains. If p, d or f levels of Sb form a band edge, spin–orbit coupling mixes them, which can brighten a weak or forbidden transition, though not one that parity forbids, and can shrink the spread between polarisations.", "The onsets rest on HSE06's gap, which is too narrow in such halides, and leave out excitons, which lower a real edge and so take back part of that error. In our tests on five, that gap lay from 1.5 eV under the measured edge of absorption to 0.3 above it.", "The remaining notes are on the crystal's structure and ground state.", "The gap of a halide in r²SCAN+rVV10 is typically 25 to 35% too narrow, by our tests."], "values": {"refractive_index_at_long_wavelengths": 1.57, "electronic_permittivity": 2.47, "refractive_index_at_589_nm": 1.59, "refractive_index_at_589_nm_by_polarisation": {"nearly perpendicular to the bc plane": 1.56, "along b": 1.6, "at 3° from c": 1.61}, "birefringence_at_long_wavelengths": 0.04, "birefringence_at_589_nm": 0.046, "abbe_number": 38, "onset_of_direct_absorption_at_1_per_μm_eV": 5.13, "onset_above_band_gap_eV": 0.24, "onset_of_direct_absorption_at_10_per_μm_eV": 5.66, "direct_absorption_at_589_nm_per_μm": 0, "efficiency_of_an_ideal_solar_cell_0.5_μm_thick_by_direct_absorption_percent": 0.0}, "structure": {"cell": {"a": 9.214, "b": 11.864, "c": 11.575, "beta": 107.39}, "sites": [["Sb", "4e", 0.1013, 0.1522, 0.3493], ["Sb", "4e", 0.2558, 0.0737, 0.0575], ["Sb", "4e", 0.2773, 0.6628, 0.9589], ["Sb", "4e", 0.304, 0.0956, 0.7087], ["F", "4e", 0.1075, 0.1744, 0.9558], ["F", "4e", 0.1297, 0.6922, 0.0376], ["F", "4e", 0.142, 0.5515, 0.4878], ["F", "4e", 0.1437, 0.0789, 0.174], ["F", "4e", 0.1477, 0.2015, 0.742], ["F", "4e", 0.1469, 0.5391, 0.8735], ["F", "4e", 0.1526, 0.1101, 0.5417], ["F", "4e", 0.1748, 0.7546, 0.8272], ["F", "4e", 0.173, 0.5219, 0.2307], ["F", "4e", 0.3167, 0.158, 0.3991], ["F", "4e", 0.3585, 0.0757, 0.9376], ["F", "4e", 0.3654, 0.5564, 0.0863], ["F", "4e", 0.3599, 0.2058, 0.1292], ["F", "4e", 0.4006, 0.7208, 0.5431], ["F", "4e", 0.4095, 0.5108, 0.6644], ["F", "4e", 0.4192, 0.6188, 0.8807]], "relaxed_in": "r²SCAN+rVV10", "starting_structure": "a measured one from the Crystallography Open Database"}, "ground_state": {"method": "r²SCAN+rVV10", "program": "dft", "energy_above_hull_meV_per_atom": 0, "magnetic_order": "none"}, "notes_on_the_results": {"notes": ["Every transition is moved up by 0.83 eV, which makes the least direct gap 4.97 eV, as in HSE06. The band gap in HSE06 is 4.89 eV, and without phonons nothing is absorbed between the two.", "The transition across r²SCAN+rVV10's least direct gap, at Γ, is forbidden or nearly so: its Kane energy 2|p|²/m is under 0.01 eV. The first transition at that point whose mean Kane energy is 1 eV or more lies 0.78 eV higher.", "Some polarisation reaches 1 per μm at 5.06 eV, and at 5.24 eV all of them do, a spread of 0.18 eV. The first polarisation lies along b and the last along b, 0° apart.", "Up to 12 eV, the mean ε₂, smoothed by 0.1 eV, has peaks of 1.4 at 6.2 eV, 2.1 at 6.9 eV and 2.3 at 10.8 eV."]}, "run_times": {"this_property": ["HSE06 single point with band energies (80 atoms, 4 k-points, bands at 6 k-points): 67 s on 32 vCPUs (AMD EPYC).", "r²SCAN+rVV10 single point with independent-particle optics (80 atoms, 20 k-points, 594 bands, k·p interpolation between the k-points): 2.6 min on 16 vCPUs (AMD EPYC).", "r²SCAN+rVV10 single point with independent-particle optics (80 atoms, 20 k-points, 1 k-point for the optics, 141 empty bands): 98 s on 16 vCPUs (AMD EPYC).", "Together these used 1.7 vCPU-hours."]}}